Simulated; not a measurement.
{"formula": "CsMn(PO4)2", "space_group": "C2/m", "property": "effective masses", "method": {"name": "r²SCAN+U without spin–orbit coupling or phonons, as the bare bands' conductivity masses, averaged over each edge's carriers at 300 K", "program": "The DFT code and BoltzTraP2 26.3.1", "known_error": "Our tests don't cover masses that fail their checks, or that are from a gap under 0.1 eV."}, "notes": ["Values are capped at 50 mₑ. A heavier mass is only rough, and the interpolation's noise can make it far too light.", "These masses can depend strongly on the U, and with the same U two codes differed by a quarter in one of our tests. Real carriers in such a crystal may hop as small polarons, which are left out.", "The remaining notes are on the crystal's structure and ground state.", "In our tests on oxides, the gap in r²SCAN with a U missed measured ones by 0.5 eV on average, and was about as often too wide as too narrow.", "r²SCAN+U can choose the wrong magnetic order, or give one to a crystal that really has none."], "caution": "Some of these results are doubtful; see the notes after them.", "values": {"electron_mass_mₑ": null, "hole_mass_mₑ": null}, "structure": {"cell": {"a": 8.068, "b": 5.174, "c": 8.709, "beta": 95.31}, "sites": [["Cs", "2a", 0, 0, 0], ["Mn", "2c", 0, 0, 0.5], ["P", "4i", 0.3709, 0, 0.6695], ["O", "4i", 0.2298, 0, 0.5398], ["O", "4i", 0.3231, 0, 0.8324], ["O", "8j", 0.0165, 0.2594, 0.3486]], "relaxed_in": "r²SCAN+U (U = 1.7 eV on Mn)", "starting_structure": "a calculated one from the Alexandria database"}, "ground_state": {"method": "r²SCAN+U", "program": "dft", "energy_above_hull_meV_per_atom": 65, "magnetic_order": "antiferromagnetic", "kind_of_order_is_decided_in_this_method": false}, "notes_on_the_results": {"notes": ["Carrier masses, by BoltzTraP2 on the DFT code's bands in r²SCAN+U without spin–orbit coupling, whose gap is 0.08 eV. They are averaged over the carriers in all of a band edge's valleys at 300 K, with one relaxation time. The figures in these notes are only a guide, and aren't given as values.", "Electrons: 3.32 mₑ along b, 120 at 2° from a and 520 at 2° from the normal to the ab plane, with a harmonic mean of 9.64. Their density-of-states mass, with all bands and valleys, is 11.2 mₑ. At the edge's own wavevector, the next band of its spin lies 1.96 eV higher. Among the states within 0.1 eV of the edge, that vertical distance falls to about 1.93 eV.", "Holes: 1.08 mₑ along b, 32.8 at 11° from a and 110 at 11° from the normal to the ab plane, with a harmonic mean of 3.11. Their density-of-states mass, with all bands and valleys, is 5.57 mₑ. At the edge's own wavevector, the next band of its spin lies 0.29 eV lower. Among the states within 0.1 eV of the edge, that vertical distance falls to about 0.03 eV.", "The magnetic cell is twice as large as the crystal's primitive cell. That folds the bands, so the next band can be the same one, brought from another wavevector.", "With a gap under 0.1 eV the masses are unsure, since a slight error in the levels could close it, or change a light mass greatly.", "The remaining notes are on the crystal's structure and ground state.", "By learned potentials' estimate, a mixture with CsMnP₂O₇ (structure by analogy, space group P2_1/c), which is large and not calculated here, lies about 10 meV per atom below the lowest calculated mixture of competing phases. That is too little for an estimate to count, so the energy above the hull may be too low. The estimate rests on a structure that a learned potential relaxed, and DFT didn't.", "The magnetic order is undecided, since the lowest states are too close to rank with confidence."]}, "run_times": {"this_property": ["r²SCAN+U single point with band energies, 6 runs (24 atoms, 240 k-points, spin-polarised): from 31 s (bands at 295 k-points) to 72 s (bands at 1 k-point) on 16 vCPUs, summing to 5.2 min.", "BoltzTraP2, band interpolation and Boltzmann transport (24 atoms, 12 bands, 558 irreducible k-points): 5 s on 4 vCPUs (AMD EPYC).", "Together these used 83 vCPU-minutes."]}}